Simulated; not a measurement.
{"formula": "Ba2CaIn2P4", "space_group": "C2/m", "property": "Bader charges", "method": {"name": "r²SCAN+rVV10, with Bader's analysis of the density", "program": "our DFT code", "known_error": "In our tests on over 100 crystals, our DFT code's and VASP's mean charges of an element differed by 0.01 e in the median, and by about 0.3 e at most, in perchlorates, where our DFT code's match a calculation with all the electrons."}, "notes": ["Sites are numbered by element in the order of the structure's list, and are given only where an element's atoms differ by 0.05 e or more.", "A Bader charge is not an oxidation state: in a salt it's usually smaller, and in an alloy it also counts how the atoms share the space.", "Our own script averages the atoms' charges, and gives any maximum of the density on a bond between two like atoms of a non-metal or metalloid to those atoms."], "caution": "The crystal's structure or ground state is in some doubt; see the notes after the results.", "structure": {"cell": {"a": 16.009, "b": 4.176, "c": 7.614, "beta": 108.73}, "sites": [["Ba", "4i", 0.1219, 0, 0.5464], ["Ca", "2a", 0, 0, 0], ["In", "4i", 0.3339, 0, 0.0098], ["P", "4i", 0.2141, 0, 0.2025], ["P", "4i", 0.4807, 0, 0.254]], "relaxed_in": "r²SCAN+rVV10", "starting_structure": "a calculated one from the Alexandria database"}, "values": {"mean_charges_e": {"Ba": 1.37, "Ca": 1.43, "In": 0.78, "P": -1.43}, "charges_of_unlike_sites_e": {"P1": -1.33, "P2": -1.54}, "mean_basin_volumes_Å3": {"Ba": 27.9, "Ca": 13.9, "In": 20.2, "P": 32.7}}, "ground_state": {"method": "r²SCAN+rVV10", "program": "our DFT code", "energy_above_hull_meV_per_atom": 12, "magnetic_order": "none"}, "notes_on_the_results": {"notes": ["The remaining notes are on the crystal's structure and ground state.", "At its size, the gap in r²SCAN+rVV10 is typically 20 to 40% too narrow, by our tests, and can be under half the real one."]}, "run_times": {"this_property": ["Our DFT code, r²SCAN+rVV10 single point with Bader charges (9 atoms, 160 k-points): 22 s on 4 vCPUs (AMD EPYC)."]}}